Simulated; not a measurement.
{"material": "monolayer α-In₂Se₃ (octahedral In down) on HfSiS", "family": "contacts to monolayer semiconductors", "design": {"channel": "octa-down-In2Se3", "contact": "HfSiS", "face": null}, "system": "monolayer α-In₂Se₃ (octahedral In down) on HfSiS", "channel": "α-In₂Se₃ (octahedral In down)", "contact": "HfSiS", "contact_structure": "ZrSiS type", "contact_face": "(001)", "method": "One unstrained sheet on a slab of the contact, relaxed in r²SCAN+rVV10 by our DFT code, with 0.1 eV of Gaussian smearing, from a structure that the learned potential PET-MAD had chosen and relaxed. The free sheet's HSE06 band edges, with spin–orbit shifts from r²SCAN in VASP, are placed by the electrostatic potential at the sheet's innermost atoms. The values are the cells' weighted mean.", "check_against_measurements": {"summary": "Against published spectra of 18 monolayers on clean conductors (such as those of Bruix et al.), hole barriers were 0.20 eV off (root mean square, and 0.64 at worst), and the change from one channel to another 0.13 eV off, while three monolayer transistors' electron barriers (Xing et al. and Liu et al.) were 0.16 to 0.63 eV under the calculated ones. The change from one contact to another is much less sure: in those spectra it was 0.23 eV off, no better than predicting no change (0.20), and in devices, mostly of thicker flakes that were calculated as one sheet, it was 0.34 eV off against 0.42, a gain that rests on one laboratory's series, with only 5 of 14 large calculated changes measured at half their size or more. One more measured contact gave no result, as its relaxation didn't settle. A later comparison, with one spectrum each of MoSSe, WSSe, PtTe₂, phosphorene, arsenene and PbI₂ (such as that of Sakano et al.), was worse: their hole barriers were 0.38 eV off (0.73 for phosphorene), and a change of channel 0.41 eV, against 0.73 for predicting none. Beyond those, only the dichalcogenides of Mo and W, PtSe₂, InSe and GaSe were compared. The other properties, the metallic compounds and most of the other contacts weren't.", "properties": {"electron barrier": {"bar": "missed, with an error of 0.23 eV in a change of contact in spectra, against 0.20 for predicting no change, though it met the bar in devices and, over all the spectra, for a change of channel", "least_change_taken_as_resolved": "0.45 eV"}, "hole barrier": {"bar": "missed, with an error of 0.23 eV in a change of contact in spectra, against 0.20 for predicting no change, though it met the bar in devices and, over all the spectra, for a change of channel", "least_change_taken_as_resolved": "0.45 eV"}}, "failed": {"a barrier's change between two contacts, against spectra": "an error in a change of 0.23 eV, against a bar of 0.40 and 0.20 for predicting no change, though it beat that against devices"}}, "limits": "This is an ideal, clean and static contact to an undoped sheet, unlike a metal that is evaporated straight onto one. The free sheet's edges are moved rigidly, which leaves out the contact's screening of the gap and the mixing of their states. Barriers read from transistors can be far lower. Only pure Fe, Co and Ni have spin, and no charge density wave is looked for, though a contact's free top layer can relax into one. The sheet can shift one thin slab's work function by up to about 0.3 eV.", "notes": ["its edges are moved with the potential at its middle, so once carriers enter a band that lies on one side, the barriers can be off by about 0.3 eV"], "caution": "Some of these results are doubtful; see the notes after them.", "definitions": "The electron barrier is the sheet's conduction edge less the Fermi level, and the hole barrier the Fermi level less its valence edge. The spacing is between the two facing planes of atoms. The work of separation parts the two without letting either relax.", "free_sheet": {"structure": "α", "lattice_A": [4.028, 4.028], "ionisation_energy_eV": 6.893, "electron_affinity_eV": 5.355}, "values": {"electron_barrier_eV": -0.203, "hole_barrier_eV": 1.741, "work_function_of_slab_underside_eV": 4.715, "vacuum_level_change_on_adding_sheet_eV": -0.793, "rigid_work_of_separation_J_per_m2": 0.328, "spacing_between_outer_planes_A": 3.05}, "cells": [{"contact_thickness": "2 layers", "contact_strains": [0.0013, -0.0089], "area_A2": 98.35, "weight": 1, "values": {"electron_barrier_eV": -0.203, "hole_barrier_eV": 1.741, "work_function_of_slab_underside_eV": 4.715, "vacuum_level_change_on_adding_sheet_eV": -0.793, "rigid_work_of_separation_J_per_m2": 0.328, "spacing_between_outer_planes_A": 3.05}, "largest_force_eV_per_A": 0.005, "structure_from_learned_potential": {"cell_A": [[0.0, 6.976, 0.0], [-14.097, -3.488, 0.0], [0.0, 0.0, 37.949]], "symbols": ["Se", "In", "Se", "In", "Se", "Se", "In", "Se", "In", "Se", "Se", "In", "Se", "In", "Se", "Se", "In", "Se", "In", "Se", "Se", "In", "Se", "In", "Se", "Se", "In", "Se", "In", "Se", "Se", "In", "Se", "In", "Se", "S", "S", "S", "S", "S", "S", "S", "S", "Hf", "Hf", "Hf", "Hf", "Hf", "Hf", "Hf", "Hf", "Si", "Si", "Si", "Si", "Si", "Si", "Si", "Si", "Si", "Si", "Si", "Si", "Si", "Si", "Si", "Si", "Hf", "Hf", "Hf", "Hf", "Hf", "Hf", "Hf", "Hf", "S", "S", "S", "S", "S", "S", "S", "S", "S", "S", "S", "S", "S", "S", "S", "S", "Hf", "Hf", "Hf", "Hf", "Hf", "Hf", "Hf", "Hf", "Si", "Si", "Si", "Si", "Si", "Si", "Si", "Si", "Si", "Si", "Si", "Si", "Si", "Si", "Si", "Si", "Hf", "Hf", "Hf", "Hf", "Hf", "Hf", "Hf", "Hf", "S", "S", "S", "S", "S", "S", "S", "S"], "positions_A": [[-22.378, 1.738, 30.944], [-22.361, 4.058, 29.701], [-22.368, 4.065, 27.186], [-20.386, 2.9, 25.524], [-22.405, 1.73, 24.185], [-18.352, 1.736, 30.933], [-18.332, 4.064, 29.703], [-18.34, 4.071, 27.187], [-16.353, 2.907, 25.534], [-18.384, 1.734, 24.217], [-20.35, 5.225, 30.934], [-20.373, 7.551, 29.703], [-20.361, 7.558, 27.187], [-18.321, 6.387, 25.524], [-20.321, 5.222, 24.212], [-14.319, 1.735, 30.922], [-14.312, 4.069, 29.704], [-14.315, 4.076, 27.188], [-12.303, 2.91, 25.54], [-14.335, 1.737, 24.245], [-16.324, 5.226, 30.945], [-16.343, 7.546, 29.7], [-16.333, 7.552, 27.184], [-14.309, 6.378, 25.515], [-16.306, 5.217, 24.179], [-10.284, 1.736, 30.923], [-10.296, 4.069, 29.705], [-10.29, 4.075, 27.189], [-8.254, 2.906, 25.534], [-10.271, 1.736, 24.244], [-12.303, 5.227, 30.949], [-12.303, 7.544, 29.698], [-12.303, 7.55, 27.184], [-10.304, 6.379, 25.519], [-12.306, 5.215, 24.167], [-0.0, 0.0, 21.221], [-3.525, -0.0, 21.222], [-7.05, -0.001, 21.22], [-10.574, -0.0, 21.219], [0.001, 3.488, 21.22], [-3.524, 3.488, 21.221], [-7.049, 3.488, 21.221], [-10.574, 3.488, 21.221], [-1.762, 1.744, 20.269], [-5.285, 1.744, 20.263], [-8.81, 1.744, 20.255], [-12.334, 1.745, 20.251], [-1.762, 5.233, 20.255], [-5.286, 5.232, 20.261], [-8.81, -1.744, 20.268], [-12.335, -1.744, 20.271], [-1.765, 0.002, 18.127], [-5.289, 0.0, 18.127], [-8.814, -0.001, 18.127], [-12.338, -0.001, 18.126], [-1.765, 3.487, 18.127], [-5.29, 3.488, 18.127], [-8.814, 3.49, 18.127], [-12.338, 3.491, 18.126], [-0.002, 1.744, 18.13], [-3.526, 1.744, 18.129], [-7.051, 1.744, 18.128], [-10.575, 1.744, 18.128], [-0.003, 5.233, 18.127], [-3.527, 5.233, 18.128], [-7.051, -1.744, 18.129], [-10.575, -1.744, 18.13], [0.0, 0.0, 15.993], [-3.524, 0.0, 15.993], [-7.049, 0.0, 15.993], [-10.573, 0.0, 15.993], [0.0, 3.488, 15.993], [-3.524, 3.488, 15.993], [-7.049, 3.488, 15.993], [-10.573, 3.488, 15.993], [-1.762, 1.744, 15.093], [-5.286, 1.744, 15.093], [-8.811, 1.744, 15.093], [-12.335, 1.744, 15.093], [-1.762, 5.232, 15.093], [-5.286, 5.232, 15.093], [-8.811, -1.744, 15.093], [-12.335, -1.744, 15.093], [0.0, 0.0, 13.148], [-3.524, 0.0, 13.148], [-7.049, 0.0, 13.148], [-10.573, 0.0, 13.148], [0.0, 3.488, 13.148], [-3.524, 3.488, 13.148], [-7.049, 3.488, 13.148], [-10.573, 3.488, 13.148], [-1.762, 1.744, 12.25], [-5.286, 1.744, 12.25], [-8.811, 1.744, 12.25], [-12.335, 1.744, 12.25], [-1.762, 5.232, 12.25], [-5.286, 5.232, 12.25], [-8.811, -1.744, 12.25], [-12.335, -1.744, 12.25], [-1.762, 0.0, 10.112], [-5.286, 0.0, 10.112], [-8.811, 0.0, 10.112], [-12.335, 0.0, 10.112], [-1.762, 3.488, 10.112], [-5.286, 3.488, 10.112], [-8.811, 3.488, 10.112], [-12.335, 3.488, 10.112], [0.0, 1.744, 10.112], [-3.524, 1.744, 10.112], [-7.049, 1.744, 10.112], [-10.573, 1.744, 10.112], [0.0, 5.232, 10.112], [-3.524, 5.232, 10.112], [-7.049, -1.744, 10.112], [-10.573, -1.744, 10.112], [0.0, 0.0, 7.989], [-3.524, 0.0, 7.989], [-7.049, 0.0, 7.989], [-10.573, 0.0, 7.989], [0.0, 3.488, 7.989], [-3.524, 3.488, 7.989], [-7.049, 3.488, 7.989], [-10.573, 3.488, 7.989], [-1.762, 1.744, 7.0], [-5.286, 1.744, 7.0], [-8.811, 1.744, 7.0], [-12.335, 1.744, 7.0], [-1.762, 5.232, 7.0], [-5.286, 5.232, 7.0], [-8.811, -1.744, 7.0], [-12.335, -1.744, 7.0]]}, "structure_after_dft": {"cell_A": [[0.0, 6.976, 0.0], [-14.097, -3.488, 0.0], [0.0, 0.0, 37.949]], "symbols": ["Se", "In", "Se", "In", "Se", "Se", "In", "Se", "In", "Se", "Se", "In", "Se", "In", "Se", "Se", "In", "Se", "In", "Se", "Se", "In", "Se", "In", "Se", "Se", "In", "Se", "In", "Se", "Se", "In", "Se", "In", "Se", "S", "S", "S", "S", "S", "S", "S", "S", "Hf", "Hf", "Hf", "Hf", "Hf", "Hf", "Hf", "Hf", "Si", "Si", "Si", "Si", "Si", "Si", "Si", "Si", "Si", "Si", "Si", "Si", "Si", "Si", "Si", "Si", "Hf", "Hf", "Hf", "Hf", "Hf", "Hf", "Hf", "Hf", "S", "S", "S", "S", "S", "S", "S", "S", "S", "S", "S", "S", "S", "S", "S", "S", "Hf", "Hf", "Hf", "Hf", "Hf", "Hf", "Hf", "Hf", "Si", "Si", "Si", "Si", "Si", "Si", "Si", "Si", "Si", "Si", "Si", "Si", "Si", "Si", "Si", "Si", "Hf", "Hf", "Hf", "Hf", "Hf", "Hf", "Hf", "Hf", "S", "S", "S", "S", "S", "S", "S", "S"], "positions_A": [[-22.38, 1.749, 31.005], [-22.363, 4.07, 29.766], [-22.374, 4.068, 27.248], [-20.382, 2.905, 25.582], [-22.398, 1.737, 24.241], [-18.353, 1.747, 30.996], [-18.334, 4.074, 29.769], [-18.346, 4.072, 27.251], [-16.349, 2.912, 25.589], [-18.377, 1.74, 24.27], [-20.352, 5.235, 30.998], [-20.372, 7.562, 29.769], [-20.361, 7.56, 27.251], [-18.326, 6.392, 25.581], [-20.329, 5.228, 24.266], [-14.321, 1.746, 30.987], [-14.313, 4.079, 29.769], [-14.318, 4.074, 27.251], [-12.304, 2.914, 25.591], [-14.332, 1.741, 24.29], [-16.326, 5.238, 31.006], [-16.342, 7.558, 29.765], [-16.333, 7.556, 27.248], [-14.311, 6.384, 25.573], [-16.311, 5.225, 24.238], [-10.286, 1.746, 30.988], [-10.296, 4.078, 29.769], [-10.291, 4.074, 27.252], [-8.259, 2.912, 25.588], [-10.274, 1.741, 24.289], [-12.304, 5.239, 31.008], [-12.303, 7.558, 29.763], [-12.305, 7.554, 27.245], [-10.301, 6.384, 25.574], [-12.306, 5.223, 24.228], [0.0, 0.001, 21.211], [-3.524, 0.0, 21.212], [-7.049, -0.002, 21.211], [-10.574, -0.004, 21.21], [0.0, 3.484, 21.21], [-3.524, 3.486, 21.211], [-7.049, 3.488, 21.212], [-10.573, 3.49, 21.211], [-1.76, 1.743, 20.238], [-5.283, 1.744, 20.235], [-8.809, 1.744, 20.23], [-12.335, 1.744, 20.228], [-1.764, 5.232, 20.23], [-5.29, 5.232, 20.234], [-8.814, -1.745, 20.238], [-12.336, -1.745, 20.24], [-1.762, 0.001, 18.1], [-5.287, -0.0, 18.1], [-8.811, -0.001, 18.1], [-12.335, -0.002, 18.1], [-1.762, 3.487, 18.1], [-5.286, 3.488, 18.1], [-8.811, 3.489, 18.1], [-12.335, 3.489, 18.1], [0.0, 1.744, 18.104], [-3.524, 1.744, 18.104], [-7.048, 1.744, 18.103], [-10.573, 1.744, 18.102], [-0.0, 5.232, 18.102], [-3.525, 5.232, 18.102], [-7.049, -1.744, 18.104], [-10.573, -1.744, 18.104], [0.0, 0.0, 15.948], [-3.524, 0.0, 15.948], [-7.049, 0.0, 15.948], [-10.573, 0.0, 15.948], [0.0, 3.488, 15.948], [-3.524, 3.488, 15.948], [-7.049, 3.488, 15.948], [-10.573, 3.488, 15.948], [-1.762, 1.744, 15.06], [-5.286, 1.744, 15.06], [-8.811, 1.744, 15.06], [-12.335, 1.744, 15.06], [-1.762, 5.232, 15.06], [-5.286, 5.232, 15.06], [-8.811, -1.744, 15.06], [-12.335, -1.744, 15.06], [0.0, 0.0, 13.131], [-3.524, 0.0, 13.131], [-7.049, 0.0, 13.131], [-10.573, 0.0, 13.131], [0.0, 3.488, 13.131], [-3.524, 3.488, 13.131], [-7.049, 3.488, 13.131], [-10.573, 3.488, 13.131], [-1.762, 1.744, 12.245], [-5.286, 1.744, 12.245], [-8.811, 1.744, 12.245], [-12.335, 1.744, 12.245], [-1.762, 5.232, 12.245], [-5.286, 5.232, 12.245], [-8.811, -1.744, 12.245], [-12.335, -1.744, 12.245], [-1.762, 0.0, 10.09], [-5.286, 0.0, 10.09], [-8.811, 0.0, 10.09], [-12.335, 0.0, 10.09], [-1.762, 3.488, 10.09], [-5.286, 3.488, 10.09], [-8.811, 3.488, 10.09], [-12.335, 3.488, 10.09], [0.0, 1.744, 10.09], [-3.524, 1.744, 10.09], [-7.049, 1.744, 10.09], [-10.573, 1.744, 10.09], [0.0, 5.232, 10.09], [-3.524, 5.232, 10.09], [-7.049, -1.744, 10.09], [-10.573, -1.744, 10.09], [0.0, 0.0, 7.963], [-3.524, 0.0, 7.963], [-7.049, 0.0, 7.963], [-10.573, 0.0, 7.963], [0.0, 3.488, 7.963], [-3.524, 3.488, 7.963], [-7.049, 3.488, 7.963], [-10.573, 3.488, 7.963], [-1.762, 1.744, 6.961], [-5.286, 1.744, 6.961], [-8.811, 1.744, 6.961], [-12.335, 1.744, 6.961], [-1.762, 5.232, 6.961], [-5.286, 5.232, 6.961], [-8.811, -1.744, 6.961], [-12.335, -1.744, 6.961]]}}], "notes_on_the_results": {"known_limit": "For monolayer α-In₂Se₃ (octahedral In down) on HfSiS, the barriers depend on where in the sheet its HSE06 edges are lined up. If r²SCAN+rVV10's potential is read at the face that is away from the contact, in place of the innermost atoms, the electron barrier is about 0.11 eV higher, and the hole barrier as much lower, which is 7% of the sheet's gap. Which reading is the better is untested here, so that is an uncertainty, and not a correction. Both come from the same runs of our DFT code, and differ because the contact doesn't shift the potential evenly through the sheet.", "notes": ["the sheet is polar, so its ionisation energy and affinity are those of the side that faces the contact; on the free sheet's far side the vacuum level differs from that side's by −1.36 eV, in r²SCAN", "in the slab's own method the sheet's conduction edge lies at −0.33 eV from the Fermi level, so with 0.1 eV of smearing electrons enter that band and hold the Fermi level there; the electron barrier uses HSE06's edge with its spin–orbit shift, which lies at +0.13 eV from that one"]}, "run_times": ["starting structure from the learned potential PET-MAD (131 atoms): 69 s on 16 vCPUs (AMD EPYC).", "r²SCAN+rVV10 relaxation in our DFT code (131 atoms): 1,190 s on 60 vCPUs (Intel Xeon).", "r²SCAN+rVV10 single point in our DFT code (131 atoms): 386 s on 60 vCPUs (AMD EPYC).", "r²SCAN+rVV10 single points on the whole and its two parts in our DFT code (131 atoms): 525 s on 60 vCPUs (Intel Xeon)."]}